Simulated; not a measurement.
{"formula": "Ce3Ga3Ge2O10S3", "space_group": "P-62c", "property": "relaxed structure and ground state", "method": {"name": "RPBE", "program": "dft", "in_general": "The crystal is relaxed with density functional theory in a plane-wave PAW code, using RPBE, a GGA functional, with spin. DFT starts from a learned potential's guess (PET-MAD or PET-OMat) where that lies near the starting structure, and from the starting structure too where the guess goes far. A few collinear magnetic orders are tried wherever a moment survives, and the relaxation keeps the starting symmetry unless such an order lowers it. All this is at 0 K, for perfectly ordered crystals, without zero-point energy, spin–orbit coupling, a Hubbard U or long-range dispersion forces.", "caveats": ["The starting structure is from Yan et al., Dalton Transactions, 2025, doi:10.1039/d5dt01100k."]}, "notes": ["Ce's 4f electrons are in the valence. Functionals often place such levels poorly, and we haven't tested RPBE on them."], "caution": "Some of these results are doubtful; see the notes after them.", "structure": {"cell": {"a": 10.349, "c": 7.531}, "sites": [["Ce", "6h", 0.0225, 0.385, 0.25], ["Ga", "6g", 0.8127, 0, 0], ["Ge", "4f", "1/3", "2/3", 0.0104], ["O", "2c", "1/3", "2/3", 0.25], ["O", "6g", 0.1781, 0, 0], ["O", "12i", 0.1586, 0.507, 0.5354], ["S", "6h", 0.0221, 0.6982, 0.25]], "relaxed_in": "RPBE", "starting_structure": "a measured one, from a paper's table", "before_relaxation": {"space_group": "P-62c", "cell": {"a": 10.099, "c": 7.474}, "sites": [["Ce", "6h", 0.0232, 0.3805, 0.25], ["Ga", "6g", 0.8097, 0, 0], ["Ge", "4f", "1/3", "2/3", 0.0131], ["O", "2c", "1/3", "2/3", 0.25], ["O", "6g", 0.177, 0, 0], ["O", "12i", 0.1599, 0.5038, 0.5337], ["S", "6h", 0.014, 0.6902, 0.25]]}}, "values": {"volume_Å3_per_atom": 16.63, "density_g_per_cm3": 4.9, "formation_energy_eV_per_atom": -1.966, "band_gap_eV": 0.27, "magnetic_order": "ferrimagnetic", "net_spin_moment_μB_per_formula_unit": 2.0, "largest_atomic_spin_moment_μB": 0.93}, "notes_on_the_results": {"notes": ["Relaxed Ce₃Ga₃Ge₂O₁₀S₃: space group P-62c, 42 atoms in the primitive cell, 16.63 Å³ per atom, 4.90 g/cm³", "Neighbours: Ce has 7 O at 2.36 to 3.08 Å and 2 S at 3.24 and 3.25 Å [1 more S at 3.94 Å]. Ga has 2 O at 1.89 Å (115° apart) and 2 S at 2.30 Å [GaO₂S₂ tetrahedron, angles 103 to 115°]. Ge has 4 O (3 at 1.77 and 1 at 1.80 Å) [GeO₄, with angles of 101 and 116°]. O1 has 2 Ge at 1.80 Å (180° apart) and 3 Ce at 3.08 Å. O2 has 2 Ga at 1.89 Å (125° apart) and 2 Ce at 2.77 Å. O3 has 1 Ge at 1.77 Å and 2 Ce at 2.36 and 2.53 Å. S has 2 Ga at 2.30 Å (110° apart) and 2 Ce at 3.24 and 3.25 Å. The shortest Ga–Ga distance is 3.36 Å, Ce–Ge 3.57 Å, Ge–Ge 3.61 Å, Ce–Ga 3.76 Å and Ce–Ce 3.79 Å.", "Formation energy: −1.966 eV per atom, from fcc Ce (space group Fm-3m), α-Ga (space group Cmce), Ge (space group Fd-3m), O₂ molecules and orthorhombic S₈ (space group Fddd).", "Magnetism: ferrimagnetic, with a net moment of 2.00 μB per formula unit (μ₀M = 0.067 T). Spins are opposed in 1/3 of the Ce–Ce pairs at 3.79 Å and in 1/3 at 5.33 Å. The moments within atomic spheres, whose radii are about 0.4 of each atom's shortest bond and so grow with it, are Ce 0.93 and −0.92 μB.", "This is the lowest state found from 16 collinear starts. On the structure to which parallel spins first relaxed, rougher runs with fewer k-points give the states these energies in meV per Ce, by the share of Ce–Ce pairs that are opposed: half at 3.78 Å, none at 5.34 Å and none at 6.70 Å, −48; parallel, 0; none at 3.78 Å, 1/3 at 5.34 Å and 2/3 at 6.70 Å, +0.6; none at 3.78 Å, 2/3 at 5.34 Å and none at 6.70 Å, +1.0; this order (1/3 at 3.78 Å, 1/3 at 5.34 Å and 1/3 at 6.70 Å), +10.1; all at 3.78 Å, none at 5.34 Å and none at 6.70 Å, +28. With the full k-points, this state lies 2.1 meV per Ce below parallel spins. The order that is lowest in the list ends 3.0 meV per Ce above this one. The list leaves out further states, from +1.3 up.", "Parallel spins gain 50 meV per Ce by a distortion that changes the crystal's symmetry, to which an opposed order led, and the comparison allows for that. Much of that gain may come from another filling of the f orbitals, and not from the atoms' moves.", "That distortion shifts atoms by up to 0.02 Å, which is averaged out in the structure above. Before that averaging, 1/3 of Ce has 7 O at 2.35 to 3.06 Å and 2/3 has 7 O at 2.35 to 3.09 Å.", "The list is from before parallel spins gained 50 meV per Ce, so its differences hold much of that gain, and aren't couplings of the spins.", "Band gap (RPBE): 0.27 eV. Whether it is direct is left open, since the calculated cell is nearly 2 copies of a smaller one, whose bands it folds together."], "on_the_method": {"caveats": ["Its ground state is ferrimagnetic by opposed spins, unequal in size or number, on sites that are all alike in the starting structure."]}}, "run_times": {"this_calculation": ["The learned potential PET-MAD, first guess at the structure, which DFT may not use (42 atoms): 15 s on 4 vCPUs (AMD EPYC).", "RPBE single point, 3 runs (42 atoms): from 79 s (36 k-points, light settings) to 5.6 min (36 k-points, spin-polarised, light settings) on 4 vCPUs, summing to 11 min.", "RPBE single point, 24 runs (spin-polarised): from 90 s (42 atoms, 4×4×4 k-mesh, light settings) to 38 min (84 atoms, 100 k-points) on 16 vCPUs, summing to 3.6 h.", "RPBE single point, 3 runs (84 atoms, spin-polarised): from 26 min (100 k-points) to 75 min (32 k-points, light settings) on 32 vCPUs (AMD EPYC), summing to 2.2 h.", "RPBE relaxation, 5 runs (spin-polarised): from 8.9 min (84 atoms, 36 k-points, 2 steps) to 82 min (84 atoms, 100 k-points, 7 steps) on 16 vCPUs, summing to 2.4 h.", "RPBE relaxation, 3 runs (84 atoms, 100 k-points, spin-polarised): from 61 min (4 steps) to 6.3 h (10 steps) on 32 vCPUs (AMD EPYC), summing to 8.8 h.", "RPBE single point, with its SCF unconverged (84 atoms, 32 k-points, spin-polarised, light settings): 20 min on 16 vCPUs (AMD EPYC).", "RPBE relaxation, with its SCF unconverged, 2 runs (84 atoms, 100 k-points, spin-polarised): 47 min to 3.3 h each on 32 vCPUs.", "RPBE relaxation, out of memory, 2 runs (84 atoms, 100 k-points, spin-polarised): 3 to 4 s each on 32 vCPUs.", "RPBE single point with band energies, 2 runs (42 atoms, 64 k-points, spin-polarised): 13 min (bands at 44 k-points) and 32 min (bands at 150 k-points) on 16 vCPUs.", "Together these used 598 vCPU-hours."]}}